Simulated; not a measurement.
{"formula": "Y5Ni2Bi", "space_group": "I4/mcm", "property": "orbital make-up of the electronic states", "method": {"name": "r²SCAN, with Löwdin's projections of the states", "program": "our DFT code", "known_error": "In our tests on 61 crystals, our DFT code and VASP agreed within 0.05 eV on a centre and 1 point on a share nine times in ten, but another choice of orbitals often changes a share by 10 to 60% of itself, and typically moves a centre by 0.1 eV, or by 0.3 for an early metal's d and 0.7 for a metal's p."}, "notes": ["Our DFT code projects the states on free atoms' orbitals, made orthogonal by Löwdin's method, and our own script averages over energy, so counts and shares are approximate.", "A shell's centre is the mean energy of the middle 80% of its filled states, over all its element's atoms, and its marks are the means around their 10% and 90% points. Its count includes its share of the bonds, so a formally empty shell has one too.", "Energies are from the Fermi level, and states are counted down to −12 eV, or −17 for Y 4d, Bi 6s and Bi 6p. A shell may have gaps between its marks, so its centre is a mean and needn't be a level. Weight in a distant band can pull a mark far out, and the centre too.", "Densities of states are of both spins, and are converged to about 5%, except beside narrow peaks and in dips. Those at the Fermi level are averaged over about 0.1 eV, so beside a steep edge they take in its tail.", "The rest of the states lies in shells that aren't named, such as most elements' outer s, or in no orbital, as between the atoms. Most metals' empty p shells aren't projected on, so their neighbours' counts and shares take in part of that weight.", "The d shell of Y is wide enough to take in part of the neighbours' states, so its weight in the filled states and at the Fermi level can be too high.", "These states are calculated without spin–orbit coupling, which would split Bi 6p."], "values": {"filled_shells": {"Y 4d": {"electrons_per_atom": 2.1, "centre_eV": -1.67, "lower_mark_eV": -3.7, "upper_mark_eV": -0.2}, "Ni 3d": {"electrons_per_atom": 8.8, "centre_eV": -1.89, "lower_mark_eV": -2.4, "upper_mark_eV": -1.3}, "Bi 6s": {"electrons_per_atom": 1.6, "centre_eV": -11.43, "lower_mark_eV": -11.5, "upper_mark_eV": -10.2}, "Bi 6p": {"electrons_per_atom": 3.8, "centre_eV": -3.06, "lower_mark_eV": -4.2, "upper_mark_eV": -1.3}}, "states_at_the_fermi_level_per_eV_per_atom": 0.85, "mean_states_per_eV_per_atom_in_ranges_from_the_fermi_level": {"−1.5 to 0 eV": 0.7, "−0.3 to 0 eV": 0.95, "0 to 0.3 eV": 0.98, "0 to 1.5 eV": 1.1}, "shares_at_the_fermi_level_percent": {"Y 4d": 71, "Ni 3d": 10, "Bi 6p": 2, "the rest": 17}, "states_at_the_fermi_level_per_eV_per_atom_of_its_element": {"Y 4d": 0.96, "Ni 3d": 0.33, "Bi 6s": 0.026, "Bi 6p": 0.14}}, "structure": {"cell": {"a": 7.719, "c": 13.444}, "sites": [["Y", "4c", 0, 0, 0], ["Y", "16l", 0.1554, 0.6554, 0.1343], ["Ni", "8h", 0.3681, 0.8681, 0], ["Bi", "4a", 0, 0, 0.25]], "relaxed_in": "r²SCAN", "starting_structure": "a calculated one from the Materials Project"}, "ground_state": {"method": "r²SCAN", "program": "our DFT code", "energy_above_hull_meV_per_atom": 24, "magnetic_order": "none"}, "notes_on_the_results": {"notes": ["Within 1.5 eV of the Fermi level the density of states, per eV and atom and averaged over about 0.1 eV, is highest (1.71) at the lower end of that range. Within 1.5 eV of the Fermi level it is lowest (0.26) at −1.35 eV."]}, "run_times": {"this_property": ["Our DFT code, r²SCAN single point with density of states (16 atoms, 6×6×6 k-mesh, 10×10×10 k-mesh for the density of states): 68 s on 16 vCPUs (AMD EPYC)."]}}